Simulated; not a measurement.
{"material": "amorphous SiO₂/largely crystalline HfO₂ with an oxide layer of 75% La and 25% Ac", "family": "dipole layers between amorphous silica and largely crystalline hafnia", "design": {"dopant": "Ac", "codopant": "La", "share": 75}, "added_cations_1e14_per_cm2": {"Ac": 1.81, "La": 5.44}, "method": "Learned potentials made this structure. NEP89 quenched the two films, and PET-MAD relaxed them, and then, with every mass set to 25 u, melted the middle of the stack at 5000 K, held it at 3200 K for 4.5 ps, cooled it to 1400 K in 9 ps and then to 100 K, and relaxed it. r²SCAN at 500 eV (PAW, Γ point, dipole correction) then relaxed it for up to 12 steps, towards 0.12 eV/Å. Atoms tagged 0 stayed where the potentials put them, and those tagged 2 moved as one body. The undoped stacks' and crystalline oxides' values were calculated beforehand in the DFT code, with the same PAW files. A threshold shift is the vacuum step of a blank, which is the same stack with a layer of HfO₂, less this stack's.", "check_against_measurements": "This method missed its check: for six elements, differences between mean shifts were 0.32 V off, where 0.25 was allowed and predicting no change gives 0.44. That supports a large change's direction, and not its size. The other quantities are unchecked. No measured shift was compared for Ac.", "limits": "There is no silicon channel, gate metal or fixed charge, and the layer was put at the interface by hand. The potentials have no explicit long-range electrostatics. PET-MAD's energies favour large dipoles more than r²SCAN's do, so it probably exaggerates differences between layers. The slab's free faces can set its gap. The melt's height is fixed by an assumed volume for each oxide, which the added thickness mostly repeats.", "note": "This is one small glass. Its step scatters from glass to glass by 0.6 to 1.2 V, depending on the layer, so only the mean of many is a prediction. A state's shares are as the DFT code divides it among the atoms, and another division would give other shares.", "zero_of_the_shifts": "The blank only adds HfO₂ to HfO₂, which should shift nothing, yet its vacuum step lies 0.26 ± 0.05 V from that of the stack with no layer, for an unknown cause. So the zero of these shifts is unsure by about that much, and those from the blank were mostly more negative than the measured ones.", "threshold_shift_of_all_cells_V": {"mean": -0.598, "standard_error": 0.068, "cells": 128, "mean_from_the_stack_with_no_layer": -0.333}, "r2SCAN": {"vacuum_step_hafnia_less_silica_eV": -0.976, "slab_gap_eV": 4.064, "highest_filled_state_shares": {"O": 0.91, "Si": 0.0, "Hf": 0.01, "La": 0.05, "Ac": 0.02}, "lowest_empty_state_shares": {"O": 0.56, "Si": 0.38, "Hf": 0.01, "La": 0.04, "Ac": 0.01}, "threshold_shift_V": -1.023, "largest_force_left_eV_per_angstrom": 0.111, "dopants": {"Ac": {"effective_coordination_number": 4.25, "oxygen_bond_angstrom": 2.458, "share_of_its_oxygens_on_Si": 0.64, "share_of_its_oxygens_on_Hf": 0.27}, "La": {"effective_coordination_number": 4.16, "oxygen_bond_angstrom": 2.346, "share_of_its_oxygens_on_Si": 0.55, "share_of_its_oxygens_on_Hf": 0.35}}, "Si_O_Si_bridges": 41, "oxygens_on_one_Si": 14, "O_O_bonds": 0}, "HSE06_on_that_structure": {"vacuum_step_hafnia_less_silica_eV": -1.087, "slab_gap_eV": 5.034}, "structure_from_the_learned_potentials": {"cell_angstrom": [10.5, 10.5, 29.0], "elements": "O O O O Si O O Si O O O Si O O Si O O Si O O O O O O O O O O Si O Si O Si O O Si O Si O O O O Si O Si O O Si O O Si Si Si O O Si O O O O O Si Si O Si Si O Si Si Si O O O O O O O O O O O Hf Hf O Hf Hf O O O O O O O O O O O O O Hf O Hf O Hf O O O Hf O O O O Hf O O O O O Hf O Hf O Hf Hf Hf Hf Hf Hf Hf Hf O O O Hf Hf O O Hf O O O Hf O Hf O La O O La O Ac O O O O O La O O O La La Ac La", "tags": "10111101010011110011001101001001100010001001010101010111000000010100100111211111222121211122212122222212121112221111221211211111212212222222111211111111111111111111", "positions_angstrom": [[0.823, 1.679, 9.921], [8.316, 8.392, 5.302], [5.801, 3.551, 11.013], [8.094, 3.211, 16.37], [10.443, 2.791, 10.801], [5.057, 1.208, 12.364], [6.318, 6.711, 5.123], [5.17, 2.044, 10.962], [1.421, 1.264, 5.377], [7.712, 8.521, 14.188], [6.534, 1.057, 5.802], [5.37, 5.598, 5.815], [4.546, 9.4, 10.102], [4.352, 5.329, 9.583], [8.118, 6.27, 11.374], [9.856, 1.85, 18.113], [9.181, 1.003, 5.443], [1.27, 0.757, 8.674], [9.267, 10.05, 12.847], [10.311, 7.597, 13.724], [0.269, 9.429, 5.578], [5.67, 9.144, 5.61], [8.688, 5.331, 12.528], [3.194, 7.555, 8.714], [2.613, 5.385, 7.418], [6.502, 6.08, 11.077], [7.86, 4.992, 7.979], [8.038, 2.604, 7.16], [5.173, 5.074, 11.01], [3.978, 0.631, 5.578], [2.709, 4.539, 6.034], [9.019, 6.146, 9.964], [2.974, 8.721, 9.85], [3.137, 3.019, 6.331], [5.168, 0.045, 7.875], [8.206, 8.943, 8.202], [1.806, 9.851, 9.45], [0.126, 0.5, 5.961], [1.202, 4.577, 5.442], [2.591, 0.856, 7.747], [1.058, 3.56, 11.671], [9.595, 8.329, 7.624], [6.825, 8.054, 5.885], [4.136, 5.308, 12.224], [2.78, 1.459, 6.246], [6.144, 1.048, 10.064], [8.992, 4.563, 5.64], [4.253, 1.91, 15.668], [10.44, 6.802, 5.649], [3.64, 2.132, 10.474], [10.389, 5.257, 6.122], [9.491, 1.126, 13.212], [3.793, 6.082, 8.259], [8.274, 1.647, 14.207], [9.578, 3.649, 9.734], [9.031, 8.456, 13.253], [3.939, 5.173, 5.146], [8.042, 10.459, 7.637], [7.034, 8.044, 7.514], [0.086, 0.824, 7.573], [4.993, 6.322, 7.216], [9.786, 8.22, 6.008], [7.77, 4.099, 6.63], [7.226, 9.266, 9.565], [9.235, 4.966, 8.849], [5.796, 10.157, 9.308], [6.305, 4.276, 5.971], [5.329, 0.082, 6.252], [7.504, 1.847, 15.67], [7.97, 1.132, 6.525], [10.423, 5.112, 7.757], [2.517, 8.078, 11.231], [7.826, 0.589, 16.63], [9.932, 3.56, 20.157], [5.811, 7.09, 23.822], [7.264, 7.095, 19.981], [4.752, 3.611, 20.253], [2.001, 3.579, 19.977], [4.707, 0.019, 20.192], [4.772, 5.296, 18.31], [8.574, 1.839, 22.06], [1.854, 8.836, 23.449], [4.44, 0.087, 22.35], [4.708, 1.863, 18.376], [9.688, 3.589, 22.349], [6.16, 5.353, 19.73], [5.852, 5.334, 21.866], [7.242, 0.224, 19.63], [7.236, 3.353, 19.577], [7.562, 5.396, 18.175], [8.253, 7.085, 23.875], [3.002, 0.087, 23.873], [3.325, 5.337, 22.061], [2.233, 5.312, 18.052], [0.561, 7.089, 23.821], [9.942, 0.112, 20.142], [5.811, 3.586, 23.824], [0.604, 8.835, 21.864], [3.002, 3.586, 23.877], [1.853, 5.336, 23.449], [8.253, 0.086, 23.873], [7.106, 8.836, 23.45], [0.148, 4.6, 15.486], [1.854, 1.834, 23.449], [10.081, 8.879, 18.185], [0.602, 5.337, 21.863], [2.191, 5.972, 14.214], [0.924, 5.34, 19.759], [4.762, 7.117, 20.146], [3.325, 1.838, 22.06], [8.576, 8.836, 22.06], [8.573, 5.338, 22.059], [5.974, 1.796, 19.857], [2.294, 8.832, 18.112], [1.987, 0.13, 19.885], [9.997, 7.095, 20.146], [8.252, 3.588, 23.876], [5.852, 1.829, 21.867], [3.519, 7.072, 18.388], [0.601, 1.828, 21.865], [3.498, 3.618, 18.544], [10.103, 5.287, 18.235], [7.104, 1.835, 23.451], [6.136, 8.804, 19.728], [0.926, 8.839, 19.723], [8.785, 3.73, 18.354], [8.772, 10.435, 18.337], [3.455, 0.074, 18.39], [4.439, 3.588, 22.353], [0.785, 1.838, 19.717], [3.002, 7.086, 23.874], [5.853, 8.834, 21.866], [9.13, 6.967, 16.417], [9.69, 0.088, 22.348], [7.105, 5.336, 23.451], [3.325, 8.837, 22.06], [0.562, 3.589, 23.819], [4.44, 7.089, 22.35], [5.812, 0.088, 23.822], [0.561, 0.087, 23.821], [6.254, 6.145, 15.178], [8.759, 7.078, 18.423], [3.272, 2.166, 14.361], [9.69, 7.087, 22.348], [3.801, 0.523, 16.371], [8.397, 5.4, 14.899], [9.453, 1.93, 11.782], [5.881, 2.009, 15.382], [6.144, 9.537, 12.468], [7.512, 8.733, 18.088], [1.545, 6.074, 12.104], [2.095, 1.906, 18.081], [2.027, 7.07, 19.9], [3.692, 7.009, 16.372], [4.959, 9.026, 14.037], [4.835, 8.865, 18.174], [4.263, 5.253, 14.843], [3.737, 3.32, 16.434], [0.445, 1.341, 13.878], [8.389, 7.845, 11.82], [0.962, 6.719, 15.988], [2.566, 1.457, 12.282], [1.085, 2.575, 15.859], [5.944, 8.343, 15.909]]}, "structure_after_r2SCAN": {"cell_angstrom": [10.5, 10.5, 29.0], "elements": "O O O O Si O O Si O O O Si O O Si O O Si O O O O O O O O O O Si O Si O Si O O Si O Si O O O O Si O Si O O Si O O Si Si Si O O Si O O O O O Si Si O Si Si O Si Si Si O O O O O O O O O O O Hf Hf O Hf Hf O O O O O O O O O O O O O Hf O Hf O Hf O O O Hf O O O O Hf O O O O O Hf O Hf O Hf Hf Hf Hf Hf Hf Hf Hf O O O Hf Hf O O Hf O O O Hf O Hf O La O O La O Ac O O O O O La O O O La La Ac La", "tags": "10111101010011110011001101001001100010001001010101010111000000010100100111211111222121211122212122222212121112221111221211211111212212222222111211111111111111111111", "positions_angstrom": [[0.811, 1.673, 9.902], [8.316, 8.392, 5.302], [5.866, 3.562, 10.786], [8.152, 3.046, 16.12], [10.429, 2.788, 10.765], [5.096, 1.379, 12.268], [6.318, 6.711, 5.123], [5.192, 2.088, 10.812], [1.421, 1.264, 5.377], [7.928, 8.728, 14.162], [6.534, 1.057, 5.802], [5.37, 5.598, 5.815], [4.53, 9.41, 10.081], [4.308, 5.332, 9.577], [8.134, 6.254, 11.306], [9.972, 1.727, 17.841], [9.181, 1.003, 5.443], [1.27, 0.757, 8.674], [9.463, 9.97, 12.561], [10.414, 7.548, 13.564], [0.269, 9.429, 5.578], [5.67, 9.144, 5.61], [8.727, 5.252, 12.387], [3.202, 7.569, 8.675], [2.613, 5.385, 7.418], [6.549, 6.058, 10.936], [7.86, 4.992, 7.979], [8.038, 2.604, 7.16], [5.232, 5.068, 10.926], [3.978, 0.631, 5.578], [2.709, 4.539, 6.034], [9.072, 6.183, 9.917], [2.984, 8.718, 9.831], [3.137, 3.019, 6.331], [5.168, 0.045, 7.875], [8.206, 8.943, 8.202], [1.808, 9.86, 9.449], [0.126, 0.5, 5.961], [1.202, 4.577, 5.442], [2.591, 0.856, 7.747], [1.062, 3.524, 11.621], [9.595, 8.329, 7.624], [6.825, 8.054, 5.885], [4.253, 5.23, 12.188], [2.78, 1.459, 6.246], [6.188, 1.019, 10.023], [8.992, 4.563, 5.64], [4.318, 1.751, 15.438], [10.44, 6.802, 5.649], [3.672, 2.099, 10.299], [10.389, 5.257, 6.122], [9.562, 1.022, 13.048], [3.793, 6.082, 8.259], [8.244, 1.37, 13.991], [9.557, 3.638, 9.704], [9.142, 8.439, 13.147], [3.939, 5.173, 5.146], [8.042, 10.459, 7.637], [7.034, 8.044, 7.514], [0.086, 0.824, 7.573], [4.993, 6.322, 7.216], [9.786, 8.22, 6.008], [7.77, 4.099, 6.63], [7.234, 9.251, 9.564], [9.235, 4.966, 8.849], [5.793, 10.124, 9.297], [6.305, 4.276, 5.971], [5.329, 0.082, 6.252], [7.533, 1.684, 15.469], [7.97, 1.132, 6.525], [10.423, 5.112, 7.757], [2.503, 8.07, 11.193], [7.813, 0.457, 16.467], [10.062, 3.438, 19.885], [5.961, 6.973, 23.557], [7.38, 6.952, 19.726], [4.894, 3.495, 19.988], [2.133, 3.462, 19.731], [4.844, -0.088, 19.943], [4.903, 5.169, 18.024], [8.724, 1.721, 21.795], [2.004, 8.718, 23.184], [4.59, -0.03, 22.084], [4.843, 1.74, 18.124], [9.837, 3.471, 22.084], [6.282, 5.215, 19.448], [6.002, 5.216, 21.601], [7.382, 0.104, 19.413], [7.376, 3.222, 19.296], [7.68, 5.261, 17.893], [8.403, 6.967, 23.61], [3.151, -0.031, 23.608], [3.475, 5.22, 21.796], [2.36, 5.186, 17.791], [0.71, 6.971, 23.556], [10.072, -0.011, 19.881], [5.961, 3.469, 23.559], [0.753, 8.717, 21.599], [3.151, 3.469, 23.612], [2.003, 5.219, 23.184], [8.402, -0.032, 23.608], [7.256, 8.718, 23.185], [0.084, 4.554, 15.356], [2.004, 1.717, 23.184], [10.206, 8.757, 17.916], [0.752, 5.22, 21.597], [2.219, 5.755, 14.148], [1.061, 5.223, 19.499], [4.892, 6.986, 19.886], [3.474, 1.72, 21.795], [8.726, 8.718, 21.795], [8.723, 5.22, 21.794], [6.113, 1.674, 19.594], [2.406, 8.715, 17.865], [2.111, 0.011, 19.65], [10.127, 7.0, 19.905], [8.402, 3.47, 23.611], [6.002, 1.711, 21.602], [3.648, 6.962, 18.136], [0.751, 1.71, 21.6], [3.626, 3.491, 18.297], [10.213, 5.202, 18.014], [7.254, 1.717, 23.186], [6.267, 8.687, 19.481], [1.047, 8.722, 19.459], [8.919, 3.614, 18.083], [8.887, 10.309, 18.099], [3.576, -0.047, 18.16], [4.589, 3.47, 22.088], [0.912, 1.716, 19.454], [3.151, 6.969, 23.609], [6.002, 8.717, 21.601], [9.175, 6.891, 16.193], [9.84, -0.03, 22.082], [7.254, 5.219, 23.186], [3.474, 8.719, 21.794], [0.711, 3.471, 23.553], [4.589, 6.971, 22.085], [5.962, -0.03, 23.557], [0.71, -0.031, 23.556], [6.332, 6.184, 14.864], [8.863, 6.958, 18.191], [3.282, 1.981, 14.182], [9.84, 6.97, 22.082], [3.926, 0.36, 16.158], [8.422, 5.269, 14.743], [9.41, 1.92, 11.696], [5.936, 1.873, 15.128], [6.491, 9.919, 12.439], [7.632, 8.623, 17.88], [1.54, 6.024, 12.014], [2.231, 1.785, 17.854], [2.152, 6.953, 19.64], [3.834, 6.979, 16.139], [5.159, 9.236, 13.81], [4.953, 8.759, 17.954], [4.354, 5.18, 14.696], [3.851, 3.172, 16.202], [0.482, 1.277, 13.739], [8.361, 7.802, 11.81], [0.997, 6.693, 15.805], [2.62, 1.302, 12.11], [1.194, 2.59, 15.653], [6.021, 8.348, 15.662]]}, "run_times": ["melt and quench of 2 cells with the learned potential PET-MAD, 64 runs (164 atoms): 1,995 to 6,386 s each on 4 vCPUs (AMD EPYC, Intel Xeon).", "r²SCAN relaxation, 128 runs (164 atoms): 280 to 3,078 s each on 16 vCPUs (AMD EPYC, Intel Xeon).", "HSE06 single point, 4 runs (164 atoms): 790 to 1,304 s each on 16 vCPUs (AMD EPYC, Intel Xeon)."]}